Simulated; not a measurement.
{"formula": "BaSrAs2", "space_group": "P-62m", "property": "orbital make-up of the electronic states", "method": {"name": "r²SCAN+rVV10, with Löwdin's projections of the states", "program": "our DFT code", "known_error": "In our tests on 61 crystals, our DFT code and VASP agreed within 0.05 eV on a centre and 1 point on a share nine times in ten, but another choice of orbitals often changes a share by 10 to 60% of itself, and typically moves a centre by 0.1 eV, or by 0.3 for an early metal's d and 0.7 for a metal's p."}, "notes": ["Our DFT code projects the states on free atoms' orbitals, made orthogonal by Löwdin's method, and our own script averages over energy, so counts and shares are approximate.", "A shell's centre is the mean energy of the middle 80% of its filled states, over all its element's atoms, and its marks are the means around their 10% and 90% points. Its count includes its share of the bonds, so a formally empty shell has one too.", "Energies are from the valence-band top, and states are counted down to −17 eV. A shell may have gaps between its marks, so its centre is a mean and needn't be a level. Weight in a distant band can pull a mark far out, and the centre too.", "The shares of the highest filled and the lowest empty state are means over any states that are degenerate with them. Those within 0.3 eV can differ, since a flatter band nearby can outweigh that state.", "The rest of the states lies in shells that aren't named, such as most elements' outer s, or in no orbital, as between the atoms. Most metals' empty p shells aren't projected on, so their neighbours' counts and shares take in part of that weight.", "The empty d shells of Ba and Sr are projected on for the shares, and not for the counts.", "The d shells of Ba and Sr are wide enough to take in part of the neighbours' states, so their weight in the filled states can be too high.", "These states are calculated without spin–orbit coupling, which would split Ba 5p."], "caution": "The crystal's structure or ground state is in some doubt; see the notes after the results.", "values": {"filled_shells": {"Ba 5p": {"electrons_per_atom": 6.0, "centre_eV": -13.21, "lower_mark_eV": -13.5, "upper_mark_eV": -12.5}, "As 4s": {"electrons_per_atom": 1.8, "centre_eV": -9.78, "lower_mark_eV": -11.6, "upper_mark_eV": -8.0}, "As 4p": {"electrons_per_atom": 4.5, "centre_eV": -1.73, "lower_mark_eV": -3.9, "upper_mark_eV": -0.4}}, "shares_within_0.3_eV_of_the_valence_band_top_percent": {"As 4p": 75, "Ba 5d": 11, "Sr 4d": 11, "the rest": 3}, "shares_within_0.3_eV_of_the_conduction_band_bottom_percent": {"As 4p": 45, "Sr 4d": 19, "Ba 5d": 18, "As 4s": 11, "the rest": 8}, "shares_of_the_highest_filled_state_percent": {"As 4p": 80, "Ba 5d": 9, "Sr 4d": 9, "the rest": 2}, "shares_of_the_lowest_empty_state_percent": {"Ba 5d": 41, "As 4p": 34, "As 4s": 14, "Sr 4d": 2, "the rest": 10}}, "structure": {"cell": {"a": 8.446, "c": 6.439}, "sites": [["Ba", "3f", 0.3595, 0, 0], ["Sr", "3g", 0.6901, 0, 0.5], ["As", "2e", 0, 0, 0.1976], ["As", "4h", "1/3", "2/3", 0.3052]], "relaxed_in": "r²SCAN+rVV10", "starting_structure": "a calculated one from the Open Quantum Materials Database"}, "ground_state": {"method": "r²SCAN+rVV10", "program": "our DFT code", "energy_above_hull_meV_per_atom": 3, "magnetic_order": "none"}, "notes_on_the_results": {"notes": ["The highest energy at which Ba 5p holds most of the states is −13.05 eV, and the next band begins 1.60 eV above that.", "The remaining notes are on the crystal's structure and ground state.", "At its size, the gap in r²SCAN+rVV10 is typically 20 to 40% too narrow, by our tests, and can be under half the real one."]}, "run_times": {"this_property": ["Our DFT code, r²SCAN+rVV10 single point with density of states, 2 runs (12 atoms, 80 k-points, 576-point k-mesh for the density of states): 30 to 31 s each on 16 vCPUs (AMD EPYC).", "Of these, the runs added for the analysis of the shells (methods run: r²SCAN+rVV10) used 8.3 vCPU-minutes.", "Of these, the runs added for the analysis of the band edges (methods run: r²SCAN+rVV10) used 8.0 vCPU-minutes.", "A calculation may also rest on runs that weren't added for it."]}}